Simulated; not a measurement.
{"formula": "PtSnS", "space_group": "P2_13", "property": "spin–orbit splittings at the band edges", "method": {"name": "r²SCAN with spin–orbit coupling", "program": "dft", "known_error": "In our tests on 11 semiconductors with no atom heavier than tellurium, r²SCAN's split-off energies were typically 5% under the measured ones (in Carrier and Wei, arXiv:cond-mat/0403409), while its gaps are usually too narrow, and its spin splittings have had only one test against measurement (Sakano et al., arXiv:1205.3005)."}, "notes": ["The bands, and so the gap, were made self-consistent with spin–orbit coupling, with no atom moved.", "Coordinates of k are in the reciprocal axes of the conventional cell."], "structure": {"cell": {"a": 6.163}, "sites": [["Pt", "4a", 0.0102, 0.0102, 0.0102], ["Sn", "4a", 0.3808, 0.3808, 0.3808], ["S", "4a", 0.6187, 0.6187, 0.6187]], "relaxed_in": "r²SCAN", "starting_structure": "a calculated one from the Materials Project"}, "values": {"r²SCAN_gap_without_the_coupling_eV": 0.87, "r²SCAN_gap_with_the_coupling_eV": 0.83, "valence_top_at": "near k = (0.37, 0.01, 0.33)", "conduction_bottom_at": "near k = (0.11, 0.1, 0)", "valence_spin_splitting_meV": 180, "conduction_spin_splitting_meV": 38}, "ground_state": {"method": "r²SCAN", "program": "dft", "energy_above_hull_meV_per_atom": 0, "magnetic_order": "none"}, "notes_on_the_results": {"notes": ["Without the coupling, neither edge is a threefold level that lies clear of the other bands, so no split-off energy is given.", "Spins at the valence edge: the band's two branches lie 176 meV apart. The edge is a valley away from the k-points at which time reversal makes them meet, so it has no linear coefficient.", "Spins at the conduction edge: the band's two branches lie 38 meV apart. The edge lies 0.158 Å⁻¹ from Γ, where time reversal makes them meet, and 123 meV lower than the band there. That is more than the splitting, so the edge has been moved by something else, and no linear coefficient describes it.", "The remaining notes are on the crystal's structure and ground state.", "At its size, the gap in r²SCAN is typically 20 to 40% too narrow, by our tests, and can be under half the real one."]}, "run_times": {"this_property": ["r²SCAN+SOC single point with band energies (12 atoms, 54 k-points, with a search for the band edges over many further k-points): 51 s on 16 vCPUs (AMD EPYC)."]}}